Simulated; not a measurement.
{"formula": "Mg2ZrN2", "space_group": "P-3m1", "property": "orbital make-up of the electronic states", "method": {"name": "r²SCAN+rVV10, with Löwdin's projections of the states", "program": "our DFT code", "known_error": "In our tests on 61 crystals, our DFT code and VASP agreed within 0.05 eV on a centre and 1 point on a share nine times in ten, but another choice of orbitals often changes a share by 10 to 60% of itself, and typically moves a centre by 0.1 eV, or by 0.3 for an early metal's d and 0.7 for a metal's p."}, "notes": ["Our DFT code projects the states on free atoms' orbitals, made orthogonal by Löwdin's method, and our own script averages over energy, so counts and shares are approximate.", "A shell's centre is the mean energy of the middle 80% of its filled states, over all its element's atoms, and its marks are the means around their 10% and 90% points. Its count includes its share of the bonds, so a formally empty shell has one too.", "What a shell has below the lowest energy that is counted, as in the 2s bands of N, O and F, is left out, so its count can be short.", "Energies are from the Fermi level, and states are counted down to −12 eV. A shell may have gaps between its marks, so its centre is a mean and needn't be a level. Weight in a distant band can pull a mark far out, and the centre too.", "Densities of states are of both spins, and are converged to about 5%, except beside narrow peaks and in dips. Those at the Fermi level are averaged over about 0.1 eV, so beside a steep edge they take in its tail."], "caution": "Some of these results are doubtful; see the notes after them.", "structure": {"cell": {"a": 3.19, "c": 7.717}, "sites": [["Mg", "2d", "1/3", "2/3", 0.3278], ["Zr", "1a", 0, 0, 0], ["N", "2d", "1/3", "2/3", 0.8348]], "relaxed_in": "r²SCAN+rVV10", "starting_structure": "a calculated one from the Alexandria database"}, "values": {"filled_shells": {"Zr 4d": {"electrons_per_atom": 2.3, "centre_eV": -4.93, "lower_mark_eV": -6.7, "upper_mark_eV": -1.6}, "N 2p": {"electrons_per_atom": 4.5, "centre_eV": -4.58, "lower_mark_eV": -6.4, "upper_mark_eV": -2.9}}, "states_at_the_fermi_level_per_eV_per_atom": 0.24, "mean_states_per_eV_per_atom_in_ranges_from_the_fermi_level": {"−1.5 to 0 eV": 0.13, "−0.3 to 0 eV": 0.17, "0 to 0.3 eV": 0.27, "0 to 1.5 eV": 0.3}, "shares_at_the_fermi_level_percent": {"Zr 4d": 38, "N 2p": 14, "the rest": 48}, "states_at_the_fermi_level_per_eV_per_atom_of_its_element": {"Zr 4d": 0.45, "N 2p": 0.084}}, "ground_state": {"method": "r²SCAN+rVV10", "program": "our DFT code", "energy_above_hull_meV_per_atom": 97, "magnetic_order": "none"}, "notes_on_the_results": {"notes": ["Within 1.5 eV of the Fermi level the density of states, per eV and atom and averaged over about 0.1 eV, is highest (0.40) at +1.20 eV. Within 1.5 eV of the Fermi level it is lowest (0.10) at −0.45 eV.", "The rest of the states lies in shells that aren't named, such as most elements' outer s, or in no orbital, as between the atoms. At the Fermi level it is so large that the named shells are a poor description. Most metals' empty p shells aren't projected on, so their neighbours' counts and shares take in part of that weight."]}, "run_times": {"this_property": ["Our DFT code, r²SCAN+rVV10 single point with density of states (5 atoms, 845 k-points, 5,184-point k-mesh for the density of states): 7 s on 16 vCPUs (AMD EPYC)."]}}